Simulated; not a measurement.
{"formula": "C12H8FN3", "space_group": "P-1", "property": "band gap under pressure", "method": {"name": "r²SCAN+rVV10, from cells of slightly less and more volume with the shape and atoms relaxed, at 0 K", "program": "dft", "known_error": "In our tests of r²SCAN on nine mostly stiff crystals without moments, the gap's dE/d ln V was on average 1.0 eV from the measured one and its dE/dP 7 meV per GPa, though a soft crystal's error per GPa can be many times that."}, "notes": ["Its molecules, chains or layers are only weakly bound to one another, so the modulus, and any slope per GPa, is rough.", "The remaining notes are on the crystal's structure and ground state.", "In a crystal of molecules, the gap in r²SCAN+rVV10 was typically 35 to 45% narrower than by G₀W₀ in our tests."], "caution": "Some of these results are doubtful; see the notes after them.", "values": {"gap_slope_with_pressure_meV_per_GPa": -80.9, "gap_slope_with_log_volume_eV": 1.03, "least_direct_gap_slope_with_log_volume_eV": 0.9, "hydrostatic_bulk_modulus_GPa": 12.8}, "structure": {"cell": {"a": 6.677, "b": 6.936, "c": 11.072, "alpha": 79, "beta": 82.51, "gamma": 63.79}, "sites": [["C", "2i", 0.0234, 0.2056, 0.1298], ["C", "2i", 0.0248, 0.1979, 0.3813], ["C", "2i", 0.0801, 0.2164, 0.0041], ["C", "2i", 0.1447, 0.8293, 0.6689], ["C", "2i", 0.1486, 0.8258, 0.7931], ["C", "2i", 0.1948, 0.2276, 0.3086], ["C", "2i", 0.1947, 0.2325, 0.1808], ["C", "2i", 0.3209, 0.6661, 0.2441], ["C", "2i", 0.3833, 0.2753, 0.8746], ["C", "2i", 0.4001, 0.2895, 0.6703], ["C", "2i", 0.4084, 0.6756, 0.3485], ["C", "2i", 0.4272, 0.689, 0.1294], ["H", "2i", 0.0081, 0.2024, 0.9266], ["H", "2i", 0.0214, 0.193, 0.48], ["H", "2i", 0.1707, 0.6402, 0.2524], ["H", "2i", 0.2738, 0.8549, 0.607], ["H", "2i", 0.2802, 0.8451, 0.8301], ["H", "2i", 0.3251, 0.2458, 0.3475], ["H", "2i", 0.3336, 0.6575, 0.44], ["H", "2i", 0.3696, 0.6769, 0.0457], ["N", "2i", 0.2683, 0.2487, 0.9881], ["N", "2i", 0.2957, 0.2645, 0.776], ["N", "2i", 0.3434, 0.259, 0.0931], ["F", "2i", 0.3095, 0.2785, 0.5716]], "relaxed_in": "r²SCAN+rVV10", "starting_structure": "a measured one from the Crystallography Open Database"}, "ground_state": {"method": "r²SCAN+rVV10", "program": "dft", "energy_above_hull_meV_per_atom": 285, "band_gap_eV": 2.56, "magnetic_order": "none"}, "notes_on_the_results": {"notes": ["With 2% less and more volume (steps of 0.02 in ln V), and the shape and atoms relaxed, the pressure changes by +0.28 and −0.23 GPa, which is a bulk modulus of 12.8 GPa. Each 1% of volume changes a by 0.31%, b by 0.45% and c by 0.20%, and the angles too.", "The r²SCAN+rVV10 gap changes by −21 meV when squeezed and by +20 meV when stretched, so dE/d ln V is 1.03 eV and dE/dP is −80.9 meV per GPa.", "The least direct gap changes by −19 meV when squeezed and by +17 meV when stretched, so its dE/d ln V is 0.90 eV and its dE/dP is −70.6 meV per GPa.", "A slope of under 1 eV in the volume is within the method's error, so even its sign is unsure."]}, "run_times": {"this_property": ["r²SCAN+rVV10 relaxation in a fixed cell, 11 runs (48 atoms, 108 k-points): from 46 s (2 steps) to 2.5 min (9 steps) on 16 vCPUs, summing to 13 min.", "r²SCAN+rVV10 single point with band energies, 3 runs (48 atoms, 24 k-points, bands at 79 k-points): 24 to 36 s each on 16 vCPUs (Intel Xeon), summing to 84 s.", "Together these used 3.8 vCPU-hours."]}}